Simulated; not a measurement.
{"subject": "A step of wet etching: the Si–H bond of SiH₃–H, attacked in water by HO₂⁻, as an oxidant, with 3 further water molecules", "context": "The molecule can be a dissolved product of etching. The etchant is met in the SC-1 clean. Clusters and etchants are crossed systematically, so this needn't be a workable etch, and one step's rate isn't a film's etch rate.", "cluster_smiles": "[SiH3:1][H:2]", "etchant_smiles": "[O-:3][OH:4]", "numbered_atoms": "1 is the centre, 2 leaves it, and 3 or an atom like it attacks, and parts from 4. Protons on N, O, S and halogens are free to move, so the names are of the starting forms.", "total_charge": -1, "method": {"search": "A learned potential (OrbMol-v2), with a correction for the solvent that we fitted to DFT, searched at random for the complexes, intermediates and saddles, with protons passing directly or by way of the other molecules. It kept only paths on which the named etchant breaks the named bond, though a water may bind the centre too, and which leave the cluster's other bonds whole. So an attack by another of the molecules, on another bond or on a capping group may be faster. Most of that search ran on a quicker network that we taught to copy the potential, which then refined the lowest. All structures are closed shells, so no path by way of radicals, or of the solid's own electrons and holes, was searched.", "structures_and_vibrations": "B3LYP-D4 in PySCF, in a C-PCM continuum of water with SMD's radii (but at least 2 Å for metals), then converged the lowest candidates, followed each saddle downhill to both its ends by relaxations in short steps, and gave the vibrations, by differences of its forces. Its basis is def2-SVP on H to F, and def2-TZVP on heavier atoms without the main groups' f functions, with diffuse functions on N, chalcogens and halogens. Every structure, vibration and energy here is from DFT or beyond. ", "energies": "Final energies are single points by PySCF, in the def2-TZVPD basis with density fitting, in SMD's continuum of water at 25 °C, with SMD18's radii for Br and I and at least 2 Å for each metal. Elements past Kr have def2's scalar-relativistic core potentials, and there is no other relativity, no spin–orbit coupling and no counterpoise correction. The second continuum is C-PCM, with 1.2 times the van der Waals radii (1.32 Å for H, and at least 2.4 Å for metals) and no surface tensions. The values in a vacuum are on the same structures. There most ions with two or more negative charges don't bind their last electrons, which only the basis holds in. CCSD(T) is a composite estimate of its basis limit in a vacuum, with ωB97M-V's solvation energy added: Hartree–Fock in quadruple zeta, MP2's correlation extrapolated from triple and quadruple zeta (both by PySCF), and Psi4's DLPNO-CCSD(T) less its local MP2 in triple zeta, with its normal cut-offs, but for a tight one on pairs and looser ones on triples. The bases are jun-cc-pV(n+d)Z for H, B to F and Al to Cl, cc-pwCVnZ for the d block, and aug-cc-pwCVnZ less its highest diffuse shell for the heavier p block, with core potentials from Cu on. The d block's outer cores and the heavier p block's d shells are correlated, and other cores are frozen. On 14 small reactions of ours, the local approximation was 0.014 eV (0.6% of their mean size) from canonical CCSD(T) on average, and at most 0.04 eV (3%), and bound every complex a little too weakly.", "charges_and_bond_orders": "Charges, Wiberg's bond orders (both in intrinsic atomic orbitals) and frontier levels are ωB97M-V's in SMD. Atoms are numbered by their lines in that point's own structure, and angles are in degrees.", "free_energies": "A free energy adds to each method's energy the zero-point and thermal terms of a rigid rotor and harmonic oscillator, with Grimme's free-rotor entropy for soft modes, at 1 mol/L. Each state is the lowest arrangement that was found for it, with no symmetry number or entropy of conformers, so values are for one bond. Changes of conformer and of hydrogen bonds, the moves of protons away from an intermediate's centre or within the reactants' and products' complexes, and a metal's uptake of water are all taken to be fast.", "barriers_and_rates": "The barrier is the largest rise in free energy along the path, from the separate reactants, their complex, or any intermediate that is reached before that rise's top. B3LYP-D4, with estimated thermal terms, judges which minima off the path are so reached. But where such a minimum seemed deep enough to raise the barrier, and its way in lay within about 30 kJ/mol of that top, ωB97M-V at 25 °C settles it for all methods. Every method's barrier is along the path that is lowest by ωB97M-V, which needn't be its own lowest. Rates are Eyring's, with no tunnelling or recrossing. The continuum is that of pure water at 25 °C at every temperature, which is a rough stand-in for a hot or concentrated bath, and its own entropy is counted in the energy. Bringing molecules together costs a gas's entropy here, so a barrier from the separate reactants probably grows too fast with temperature, by roughly 15 kJ/mol in 100 K, and these rates give no reliable activation energy."}, "known_errors": "These calculations missed their check against measurements, in every method. On 31 measured rates of molecules in water, ωB97M-V's barriers are 13 kJ/mol (17%) off on average, which is over a hundredfold in rate. It orders 49 of 53 clearly different pairs of molecules' rates rightly, but its differences are about as far off as the measured ones are large. Against 19 etch rates of Si, Ge and their compounds, each taken as one site's barrier, it's 27 kJ/mol (30%) off, and orders only 16 of 21 clear pairs rightly, so it doesn't predict selectivities. Its 22 activation energies are 30 kJ/mol (51%) too low on average. No molecule tested an oxidation, fluoride's attack on Si, or any bond of Si or Ge but Si–O, and nothing tested HfO₂, ZrO₂, a low-k film or any III–V compound but AlN. For Si–Si and Si–H bonds, ωB97M-V's barriers are 4 kJ/mol (5%) off on average against five etch rates of silicon, in baths with no oxidant. In our oxidations by peroxides, ωB97M-V is on average 14 kJ/mol (about 12% of the barrier) above CCSD(T) at 100 highest saddles whose O–O is over 1.7 Å, by up to 49, but on average level with it at 292 shorter ones. So a barrier with a long O–O is probably too high, and its choice between two mechanisms with unlike O–O lengths is unreliable. The products' complex is the lowest oxidised form that was found, which may lie further steps beyond the last saddle. In our own tests, three new searches in place of the one, with an earlier and less thorough way of following them up, moved 102 barriers by 4 kJ/mol (6%) on average, 13 of them by over 10, and by at most 26. Converging and vibrating the structures again in a triple-zeta basis on every atom moved 21 smaller cases' barriers by 1.2 kJ/mol (1.4%) on average, and by at most 4. The forces leave out the grid's response. Adding it, on a finer grid, moved 34 structures' free energies by 0.3 kJ/mol on average (0.4% of a typical barrier), and by at most 3.", "separate_reactants": {"about": "The zero of every level is the cluster alone at 1 mol/L, and the etchant together with its waters at 1 mol/L, each in the continuum. The etchant's waters are arranged as in a further search, for forms with fewer hydrogen bonds, whose softer vibrations lower the free energy. ", "cluster": {"centre": "Si1", "centre's_charge": 0.59, "centre's_neighbours": [{"atoms": "Si1–H2", "group": "H, which leaves", "length_ang": 1.484, "bond_order": 0.97, "charge": -0.15}, {"atoms": "Si1–H3", "group": "H", "length_ang": 1.484, "bond_order": 0.97, "charge": -0.15, "angle_from_the_leaving_atom": 109}, {"atoms": "Si1–H4", "group": "H", "length_ang": 1.484, "bond_order": 0.97, "charge": -0.15, "angle_from_the_leaving_atom": 109}, {"atoms": "Si1–H5", "group": "H", "length_ang": 1.484, "bond_order": 0.97, "charge": -0.15, "angle_from_the_leaving_atom": 109}], "highest_filled_eV": -12.002, "lowest_empty_eV": 1.336}, "etchant_with_its_waters": {"molecules": "HO₂⁻ + 3 H₂O", "highest_filled_eV": -8.871, "imaginary_modes_counted_as_real_per_cm": ["54i"]}}, "mechanism": "oxidation in several steps", "lowest_path_found": [{"point": "the reactants' complex", "molecules": "HO₂⁻ + SiH₄ + 3 H₂O", "free_energy_at_25_C_kJ_per_mol": {"ωB97M-V": 27.8, "PBE0-D3(BJ)": 26.6, "r²SCAN-D4": 27.7, "LC-ωPBE-D3(BJ)": 28.6, "CCSD(T)": 27.4, "ωB97M-V in C-PCM": 33.5}, "energy_without_thermal_terms_by_ωB97M-V_kJ_per_mol": -13.2, "centre": "Si1", "centre's_charge": 0.58, "centre's_neighbours": [{"atoms": "Si1–H2", "group": "H, which leaves", "length_ang": 1.485, "bond_order": 0.96, "charge": -0.15}, {"atoms": "Si1–H8", "group": "H", "length_ang": 1.483, "bond_order": 0.96, "charge": -0.15, "angle_from_the_leaving_atom": 109}, {"atoms": "Si1–H9", "group": "H", "length_ang": 1.484, "bond_order": 0.96, "charge": -0.14, "angle_from_the_leaving_atom": 109}, {"atoms": "Si1–H10", "group": "H", "length_ang": 1.483, "bond_order": 0.96, "charge": -0.15, "angle_from_the_leaving_atom": 109}], "imaginary_modes_counted_as_real_per_cm": ["19i"]}, {"point": "saddle 1", "what": "Between the two ends of its descents, Si1–O3 forms.", "unstable_mode_per_cm": "33i", "that_mode_mostly_changes": ["Si1–O3"], "free_energy_at_25_C_kJ_per_mol": {"ωB97M-V": 46.5, "PBE0-D3(BJ)": 47.6, "r²SCAN-D4": 44.8, "LC-ωPBE-D3(BJ)": 51.8, "CCSD(T)": 49.9, "ωB97M-V in C-PCM": 44.4}, "energy_without_thermal_terms_by_ωB97M-V_kJ_per_mol": -11.3, "centre": "Si1", "centre's_charge": 0.59, "centre's_neighbours": [{"atoms": "Si1–H2", "group": "H, which leaves", "length_ang": 1.483, "bond_order": 0.95, "charge": -0.16}, {"atoms": "Si1–O3", "group": "O(O)", "length_ang": 2.674, "bond_order": 0.09, "charge": -0.57, "hydrogen_bonds_accepted": 2, "angle_from_the_leaving_atom": 74}, {"atoms": "Si1–H8", "group": "H", "length_ang": 1.48, "bond_order": 0.96, "charge": -0.15, "angle_from_the_leaving_atom": 113}, {"atoms": "Si1–H9", "group": "H", "length_ang": 1.48, "bond_order": 0.95, "charge": -0.15, "angle_from_the_leaving_atom": 114}, {"atoms": "Si1–H10", "group": "H", "length_ang": 1.5, "bond_order": 0.91, "charge": -0.19, "angle_from_the_leaving_atom": 105}]}, {"point": "intermediate 1", "what": "an adduct", "molecules": "SiH₅O₂⁻ + 3 H₂O", "free_energy_at_25_C_kJ_per_mol": {"ωB97M-V": 33.1, "PBE0-D3(BJ)": 33.9, "r²SCAN-D4": 31.1, "LC-ωPBE-D3(BJ)": 39.5, "CCSD(T)": 36.8, "ωB97M-V in C-PCM": 25.3}, "energy_without_thermal_terms_by_ωB97M-V_kJ_per_mol": -27.9, "centre": "Si1", "centre's_charge": 0.64, "centre's_neighbours": [{"atoms": "Si1–H2", "group": "H, which leaves", "length_ang": 1.497, "bond_order": 0.91, "charge": -0.2}, {"atoms": "Si1–O3", "group": "O(O)", "length_ang": 2.0, "bond_order": 0.3, "charge": -0.52, "hydrogen_bonds_accepted": 2, "angle_from_the_leaving_atom": 86}, {"atoms": "Si1–H8", "group": "H", "length_ang": 1.499, "bond_order": 0.89, "charge": -0.2, "angle_from_the_leaving_atom": 121}, {"atoms": "Si1–H9", "group": "H", "length_ang": 1.494, "bond_order": 0.92, "charge": -0.2, "angle_from_the_leaving_atom": 116}, {"atoms": "Si1–H10", "group": "H", "length_ang": 1.548, "bond_order": 0.82, "charge": -0.28, "angle_from_the_leaving_atom": 96}]}, {"point": "saddle 2", "what": "Between the two ends of its descents, H2–O3 forms, Si1–H2 breaks, O3–O4 breaks and H13 moves from O6 to O4.", "unstable_mode_per_cm": "663i", "that_mode_mostly_changes": ["H2–O3", "O3–O4"], "free_energy_at_25_C_kJ_per_mol": {"ωB97M-V": 95.7, "PBE0-D3(BJ)": 79.9, "r²SCAN-D4": 48.9, "LC-ωPBE-D3(BJ)": 118.3, "CCSD(T)": 83.9, "ωB97M-V in C-PCM": 88.5}, "energy_without_thermal_terms_by_ωB97M-V_kJ_per_mol": 38.4, "centre": "Si1", "centre's_charge": 0.79, "centre's_neighbours": [{"atoms": "Si1–H2", "group": "H, which leaves", "length_ang": 1.631, "bond_order": 0.53, "charge": -0.2}, {"atoms": "Si1–O3", "group": "O(O)", "length_ang": 1.738, "bond_order": 0.57, "charge": -0.58, "hydrogen_bonds_accepted": 1, "angle_from_the_leaving_atom": 62}, {"atoms": "Si1–H8", "group": "H", "length_ang": 1.503, "bond_order": 0.88, "charge": -0.21, "angle_from_the_leaving_atom": 95}, {"atoms": "Si1–H9", "group": "H", "length_ang": 1.518, "bond_order": 0.8, "charge": -0.26, "angle_from_the_leaving_atom": 157}, {"atoms": "Si1–H10", "group": "H", "length_ang": 1.507, "bond_order": 0.88, "charge": -0.21, "angle_from_the_leaving_atom": 93}], "other_changing_bonds": [{"atoms": "H2–O3", "length_ang": 1.744, "bond_order": 0.21}, {"atoms": "O3–O4", "length_ang": 1.69, "bond_order": 0.73}]}, {"point": "the products' complex", "molecules": "SiH₃O⁻ + 4 H₂O", "free_energy_at_25_C_kJ_per_mol": {"ωB97M-V": -406.6, "PBE0-D3(BJ)": -403.4, "r²SCAN-D4": -407.8, "LC-ωPBE-D3(BJ)": -403.0, "CCSD(T)": -417.6, "ωB97M-V in C-PCM": -410.7}, "energy_without_thermal_terms_by_ωB97M-V_kJ_per_mol": -476.3, "centre": "Si1", "centre's_charge": 1.02, "centre's_neighbours": [{"atoms": "Si1–H2", "group": "H(O), which leaves", "length_ang": 4.383, "bond_order": 0, "charge": 0.38}, {"atoms": "Si1–O3", "group": "O", "length_ang": 1.609, "bond_order": 0.91, "charge": -1.05, "hydrogen_bonds_accepted": 3}, {"atoms": "Si1–H8", "group": "H", "length_ang": 1.498, "bond_order": 0.88, "charge": -0.22}, {"atoms": "Si1–H9", "group": "H", "length_ang": 1.498, "bond_order": 0.88, "charge": -0.22}, {"atoms": "Si1–H10", "group": "H", "length_ang": 1.498, "bond_order": 0.88, "charge": -0.22}]}], "barrier": {"at_25_C_kJ_per_mol": {"ωB97M-V": 95.7, "PBE0-D3(BJ)": 79.9, "r²SCAN-D4": 48.9, "LC-ωPBE-D3(BJ)": 118.3, "CCSD(T)": 83.9, "ωB97M-V in C-PCM": 88.5}, "range_over_the_methods_kJ_per_mol": 69.4, "that_range_as_percent_of_ωB97M-V's_barrier": 72, "by_ωB97M-V_it_runs": "from the separate reactants to saddle 2", "its_parts_by_ωB97M-V_kJ_per_mol": {"energy_in_a_vacuum": -5.6, "the_continuum": 44.0, "zero_point_energy": 9.4, "thermal_enthalpy": -5.1, "minus_T_times_entropy": 52.9}, "the_same_rise_by_the_structures'_B3LYP-D4_kJ_per_mol": 94.7}, "rates": [{"celsius": 25, "barrier_by_ωB97M-V_kJ_per_mol": 95.7, "log10_of_the_rate_per_second_with_1_mol_per_L_of_etchant": {"ωB97M-V": -4.0, "PBE0-D3(BJ)": -1.2, "r²SCAN-D4": 4.2, "LC-ωPBE-D3(BJ)": -7.9, "CCSD(T)": -1.9, "ωB97M-V in C-PCM": -2.7}, "log10_of_the_dilute_rate_constant_from_the_separate_reactants_by_ωB97M-V_L_per_mol_s": -4.0}, {"celsius": 80, "barrier_by_ωB97M-V_kJ_per_mol": 104.9, "log10_of_the_rate_per_second_with_1_mol_per_L_of_etchant": {"ωB97M-V": -2.7, "PBE0-D3(BJ)": -0.3, "r²SCAN-D4": 4.3, "LC-ωPBE-D3(BJ)": -6.0, "CCSD(T)": -0.9, "ωB97M-V in C-PCM": -1.6}}], "net_reaction": {"about": "That bond's reaction with the neutral reagent, between separate molecules in the continuum with no explicit water, each at 1 mol/L but for water, which is pure. The path's own products may differ from these, as by taking up water. Against eight measured equilibria, ωB97M-V's net reactions are 28 kJ/mol (109%) too favourable for the four in which HF replaces a borate's OH, and 6 (47%) off on average for the rest.", "smiles": "OO + [SiH4] >> O + O[SiH3]", "free_energy_at_25_C_kJ_per_mol": {"ωB97M-V": -412.6, "PBE0-D3(BJ)": -406.2, "r²SCAN-D4": -408.1, "LC-ωPBE-D3(BJ)": -413.0, "CCSD(T)": -425.0, "ωB97M-V in C-PCM": -410.1}, "energy_without_thermal_terms_by_ωB97M-V_kJ_per_mol": -430.5}, "starts_in_the_search": 8036, "series": ["Si–H, with H or SiH₃ on the centre, in which what changes is the number of SiH₃ groups on the centre", "Si–H, with H or GeH₃ on the centre, in which what changes is the number of GeH₃ groups on the centre", "Si–H, with H or OH on the centre, in which what changes is the number of OH groups on the centre", "Si–H, with H or F on the centre, in which what changes is the number of F groups on the centre", "Si–H, with H or NH₂ on the centre, in which what changes is the number of NH₂ groups on the centre", "Si–H, with H or CH₃ on the centre, in which what changes is the number of CH₃ groups on the centre", "SiH₃–H with each etchant"], "structures_ang": {"the separate cluster": ["Si 0.000 0.000 0.000", "H 0.096 1.354 0.601", "H 1.251 -0.303 -0.740", "H -0.196 -1.005 1.074", "H -1.151 -0.045 -0.936"], "the reactants' complex": ["Si -0.023 0.485 2.723", "H 1.236 0.716 1.970", "O 0.206 -0.209 -1.015", "O 1.613 0.190 -0.986", "O 0.127 -2.638 -0.018", "O -0.172 -0.817 -3.556", "O -1.174 2.026 -0.964", "H -0.398 -0.947 2.633", "H 0.188 0.853 4.146", "H -1.103 1.324 2.149", "H 1.753 0.420 -0.051", "H 0.157 -1.695 -0.377", "H -0.043 -2.536 0.930", "H -0.023 -0.568 -2.591", "H -0.326 0.026 -4.006", "H -0.641 1.169 -0.956", "H -1.376 2.200 -0.033"], "saddle 1": ["Si 2.389 1.206 -0.867", "H 3.207 0.125 -0.266", "O 0.664 -0.558 0.163", "O 1.178 -0.925 1.484", "O -3.317 -0.560 -0.030", "O -1.260 1.052 0.719", "O -1.145 -2.416 -0.436", "H 1.666 2.008 0.147", "H 1.534 0.768 -1.993", "H 3.386 2.149 -1.472", "H 2.140 -0.856 1.359", "H -2.622 0.090 0.258", "H -3.838 -0.738 0.767", "H -0.460 0.446 0.493", "H -1.124 1.862 0.205", "H -1.970 -1.904 -0.318", "H -0.427 -1.749 -0.212"], "intermediate 1": ["Si -1.686 -1.448 -0.255", "H -2.548 -0.564 -1.101", "O -0.667 0.212 0.196", "O -1.509 1.260 0.749", "O 1.310 -0.039 1.989", "O 0.837 1.374 -1.684", "O 3.027 1.151 0.086", "H -0.308 -1.837 -0.701", "H -2.051 -1.536 1.191", "H -2.364 -2.774 -0.676", "H -2.057 1.522 -0.013", "H 0.543 0.008 1.351", "H 1.462 -0.986 2.127", "H 0.898 0.762 -2.432", "H 0.239 0.918 -1.026", "H 2.530 0.711 0.811", "H 2.344 1.267 -0.610"], "saddle 2": ["Si 0.847 -1.140 1.481", "H 2.294 -0.767 0.830", "O 1.129 0.515 1.031", "O -0.147 1.592 1.290", "O 1.438 0.998 -1.739", "O -2.156 0.640 -0.221", "O -0.944 -0.304 -2.473", "H 0.514 -2.179 0.448", "H -0.532 -0.892 2.066", "H 1.473 -1.847 2.655", "H 0.268 2.347 0.841", "H 0.635 0.540 -2.073", "H -1.416 0.996 0.346", "H -2.568 -0.053 0.316", "H 1.406 0.837 -0.772", "H -1.427 -0.026 -1.652", "H -0.814 -1.259 -2.374"], "the products' complex": ["Si -0.699 0.363 -2.340", "H 0.116 1.263 1.872", "O -0.236 0.100 -0.821", "O 2.169 -0.510 0.043", "O -1.344 -1.508 0.938", "O -0.235 1.868 1.194", "O 0.827 -0.639 2.526", "H -1.143 1.774 -2.576", "H -1.848 -0.503 -2.755", "H 0.393 0.105 -3.332", "H 1.279 -0.258 -0.359", "H -2.194 -1.119 1.189", "H -0.982 -0.903 0.218", "H -0.271 1.280 0.388", "H 2.722 0.278 -0.061", "H 0.006 -0.999 2.120", "H 1.437 -0.592 1.755"]}, "run_times": ["search by a learned potential (OrbMol-v2) plus a model of solvation, 2 runs (12 to 17 atoms): 329 to 1,223 s each on 16 vCPUs (AMD EPYC).", "convergence of saddles, with the descents to their ends, by B3LYP-D4 in C-PCM water, in PySCF, 2 runs (17 atoms): 372 to 405 s each on 4 vCPUs (AMD EPYC, Intel Xeon).", "relaxation of the lowest candidates by B3LYP-D4 in C-PCM water, in PySCF, 8 runs (3 to 17 atoms): 15 to 298 s each on 4 vCPUs (AMD EPYC, Intel Xeon).", "vibrations by B3LYP-D4 in C-PCM water, in PySCF, 5 runs (17 atoms): 120 to 167 s each on 16 vCPUs (AMD EPYC, Intel Xeon).", "search by a learned potential (OrbMol-v2) plus a model of solvation, 4 runs (3 to 6 atoms): 10 to 60 s each on 4 vCPUs (AMD EPYC).", "vibrations by B3LYP-D4 in C-PCM water, in PySCF, 5 runs (3 to 12 atoms): 7 to 170 s each on 4 vCPUs (AMD EPYC).", "def2-TZVPD single points in PySCF, in four functionals in SMD water, and in ωB97M-V also in C-PCM and a vacuum, 10 runs (3 to 17 atoms): 18 to 244 s each on 4 vCPUs (AMD EPYC, Intel Xeon)."]}